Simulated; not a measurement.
{"series": "Reduction of M(V) with only water's ligands, at a net charge of −1, to M(IV), with a proton for each electron", "what_changes": "the element M", "about": "These values are gathered from the members' own records, and the series may have further members that aren't given here. A pair of members is compared in the methods that have both. The methods disagree on it if two put it in opposite orders, each by more than any stated margin, and it's otherwise too close to tell if one is within that margin. Signs are counted likewise. A percentage is null where the mean size is within the margin. Agreement between methods doesn't show that they're right.", "quantities": [{"quantity": "standard potential against the hydrogen electrode, in V, with 12 outer waters", "methods_and_checks": ["Single points in def2-TZVPD and SMD water, with any CCSD(T) in a local approximation (DLPNO) and near its basis limit, on B3LYP-D4's structures and vibrations of the lowest forms that a learned potential proposed, at 25 °C. Any CCSD(T) has ωB97M-V's outer waters. All methods share their arrangements, which scatter by about 6 kJ/mol a solute, so small differences between members may be chance. Against 76 potentials that were measured, or follow from measured constants, ωB97M-V's values with 12 outer waters were 0.20 V off on average (34% of their mean size), with a mean error of +0.12. The other methods' average misses were: PBE0-D3(BJ) 0.19, r²SCAN-D4 0.31, CCSD(T) 0.08 (on 12). Between like-charged cases that differ only in the ion or the ligand, the 104 changes were off by 35% of their measured mean size, and 96% of the 83 of 0.2 V or more had the right sign. Within one oxidation state, the 46 changes were off by 14% of their measured mean size, and 100% of the 35 of 0.2 V or more had the right sign. The check of ωB97M-V, whose marks were 0.3 V, 50% and 85%, was passed."], "members": [{"member": "V", "note": "[VO₂(OH)₂]⁻ + H₂O + H⁺ + e⁻ ⇌ [VO(OH)₃(H₂O)]⁻.", "ωB97M-V": 0.64, "PBE0-D3(BJ)": 0.4, "r²SCAN-D4": -0.06}, {"member": "Mo", "note": "[MoO(OH)₄]⁻ + H₂O + H⁺ + e⁻ ⇌ [Mo(OH)₅(H₂O)]⁻.", "ωB97M-V": -0.38, "PBE0-D3(BJ)": -0.55, "r²SCAN-D4": -0.76}, {"member": "W", "note": "[WO(OH)₄(H₂O)]⁻ + H⁺ + e⁻ ⇌ [W(OH)₅(H₂O)]⁻.", "ωB97M-V": -0.94, "PBE0-D3(BJ)": -0.97, "r²SCAN-D4": -1.18}], "agreement": {"margin": 0.05, "all methods": {"on_each_member's_sign": {"agree": 2, "disagree": 1}, "on_each_pair's_order": {"agree": 3, "disagree": 0}}, "PBE0-D3(BJ) against ωB97M-V": {"on_each_member's_sign": {"agree": 3, "disagree": 0}, "on_each_pair's_order": {"agree": 3, "disagree": 0}, "mean_difference": -0.147, "mean_absolute_difference_as_percent_of_the_mean_size": 22.4, "mean_absolute_difference_in_changes_between_members_as_percent_of_their_mean_size": 13.3}, "r²SCAN-D4 against ωB97M-V": {"on_each_member's_sign": {"agree": 2, "disagree": 1}, "on_each_pair's_order": {"agree": 3, "disagree": 0}, "mean_difference": -0.44, "mean_absolute_difference_as_percent_of_the_mean_size": 67.3, "mean_absolute_difference_in_changes_between_members_as_percent_of_their_mean_size": 29.1}}}, {"quantity": "standard potential against the hydrogen electrode, in V, with no outer waters", "methods_and_checks": ["Single points in def2-TZVPD and SMD water, with any CCSD(T) in a local approximation (DLPNO) and near its basis limit, on B3LYP-D4's structures and vibrations of the lowest forms that a learned potential proposed, at 25 °C. Each species' form was chosen by ωB97M-V, allowing for outer waters, and so needn't be its lowest without them, or in another method. Against 76 potentials that were measured, or follow from measured constants, ωB97M-V's values with no outer waters were 0.47 V off on average (83% of their mean size), with a mean error of +0.43. The other methods' average misses were: PBE0-D3(BJ) 0.36, r²SCAN-D4 0.27, LC-ωPBE-D3(BJ) 0.44, CCSD(T) 0.29 (on 12). Between like-charged cases that differ only in the ion or the ligand, the 104 changes were off by 29% of their measured mean size, and 99% of the 83 of 0.2 V or more had the right sign. Within one oxidation state, the 46 changes were off by 18% of their measured mean size, and 100% of the 35 of 0.2 V or more had the right sign. The check of ωB97M-V, whose marks were 0.3 V, 50% and 85%, was missed."], "members": [{"member": "V", "note": "[VO₂(OH)₂]⁻ + H₂O + H⁺ + e⁻ ⇌ [VO(OH)₃(H₂O)]⁻.", "ωB97M-V": 0.3, "PBE0-D3(BJ)": 0.1, "r²SCAN-D4": -0.36, "LC-ωPBE-D3(BJ)": 0.24}, {"member": "Mo", "note": "[MoO(OH)₄]⁻ + H₂O + H⁺ + e⁻ ⇌ [Mo(OH)₅(H₂O)]⁻.", "ωB97M-V": -0.77, "PBE0-D3(BJ)": -0.95, "r²SCAN-D4": -1.16, "LC-ωPBE-D3(BJ)": -0.76}, {"member": "W", "note": "[WO(OH)₄(H₂O)]⁻ + H⁺ + e⁻ ⇌ [W(OH)₅(H₂O)]⁻.", "ωB97M-V": -1.21, "PBE0-D3(BJ)": -1.31, "r²SCAN-D4": -1.51, "LC-ωPBE-D3(BJ)": -1.17}], "agreement": {"margin": 0.05, "all methods": {"on_each_member's_sign": {"agree": 2, "disagree": 1}, "on_each_pair's_order": {"agree": 3, "disagree": 0}}, "PBE0-D3(BJ) against ωB97M-V": {"on_each_member's_sign": {"agree": 3, "disagree": 0}, "on_each_pair's_order": {"agree": 3, "disagree": 0}, "mean_difference": -0.16, "mean_absolute_difference_as_percent_of_the_mean_size": 21.1, "mean_absolute_difference_in_changes_between_members_as_percent_of_their_mean_size": 6.6}, "r²SCAN-D4 against ωB97M-V": {"on_each_member's_sign": {"agree": 2, "disagree": 1}, "on_each_pair's_order": {"agree": 3, "disagree": 0}, "mean_difference": -0.45, "mean_absolute_difference_as_percent_of_the_mean_size": 59.2, "mean_absolute_difference_in_changes_between_members_as_percent_of_their_mean_size": 23.8}, "LC-ωPBE-D3(BJ) against ωB97M-V": {"on_each_member's_sign": {"agree": 3, "disagree": 0}, "on_each_pair's_order": {"agree": 3, "disagree": 0}, "mean_difference": -0.00333, "mean_absolute_difference_as_percent_of_the_mean_size": 4.8, "mean_absolute_difference_in_changes_between_members_as_percent_of_their_mean_size": 6.6}}}]}